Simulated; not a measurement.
{"formula": "NiNb2O6", "space_group": "P-1", "property": "effective masses", "method": {"name": "r²SCAN+U without spin–orbit coupling or phonons, as the bare bands' conductivity masses, averaged over each edge's carriers at 300 K", "program": "The DFT code and BoltzTraP2 26.3.1"}, "notes": ["A carrier's mass is the harmonic mean over directions.", "The distance to the next band is the least at one k-point, among the states within 0.1 eV of the edge.", "A density-of-states mass is that of one band with both spins which would hold as many carriers.", "The moments are held in their order, which a real crystal may have lost at 300 K. Another order, even of nearly the same energy, can halve or double a heavy mass.", "Values are capped at 50 mₑ. A heavier mass is only rough, and the interpolation's noise can make it far too light.", "These masses can depend strongly on the U, and with the same U two codes differed by a quarter in one of our tests. Real carriers in such a crystal may hop as small polarons, which are left out.", "Coordinates of k are in the reciprocal axes of the conventional cell.", "The remaining notes are on the crystal's structure and ground state.", "In our tests on oxides of divalent Mn or Ni, the gap in r²SCAN with a U was mostly too narrow, by up to 1.8 eV.", "r²SCAN+U can choose the wrong magnetic order, or give one to a crystal that really has none."], "caution": "Some of these results are doubtful; see the notes after them.", "values": {"electron_mass_mₑ": 3.1, "electron_masses_by_direction_mₑ": {"at 18° from [11−1]": 2.1, "at 30° from [111]": 2.5, "at 16° from [1−10]": 8.8}, "electron_density_of_states_mass_mₑ": 3.8, "effective_density_of_conduction_states_at_300_K_per_cm3": 1.8e+20, "conduction_bottom_at": "near k = (0.34, −0.16, 0.04)", "distance_to_the_next_conduction_band_of_its_spin_eV": 0.0, "distance_to_the_conduction_bottom_of_the_other_spin_eV": 0.16, "hole_mass_mₑ": 11, "hole_masses_by_direction_mₑ": {"at 3° from a": 4.9, "at 15° from c": 19, "at 14° from the normal to the ac plane": "over 50"}, "hole_density_of_states_mass_mₑ": 7.4, "effective_density_of_valence_states_at_300_K_per_cm3": 5e+20, "valence_top_at": "Γ", "distance_to_the_next_valence_band_of_its_spin_eV": 0.19, "distance_to_the_valence_top_of_the_other_spin_eV": 0.17}, "structure": {"cell": {"a": 5.011, "b": 7.447, "c": 9.219, "alpha": 102.29, "beta": 90.07, "gamma": 94.51}, "sites": [["Ni", "1a", 0, 0, 0], ["Ni", "2i", 0.0031, 0.9918, 0.3335], ["Nb", "2i", 0.1037, 0.5779, 0.7624], ["Nb", "2i", 0.4564, 0.7209, 0.1078], ["Nb", "2i", 0.4573, 0.7195, 0.4691], ["O", "2i", 0.1029, 0.8245, 0.8014], ["O", "2i", 0.1668, 0.8577, 0.4836], ["O", "2i", 0.1666, 0.8581, 0.1427], ["O", "2i", 0.2387, 0.5374, 0.2567], ["O", "2i", 0.2863, 0.5221, 0.5793], ["O", "2i", 0.288, 0.5251, 0.9273], ["O", "2i", 0.3304, 0.1595, 0.9964], ["O", "2i", 0.3337, 0.1636, 0.3823], ["O", "2i", 0.3404, 0.2121, 0.7]], "relaxed_in": "r²SCAN+U (U = 2.4 eV on Ni)", "starting_structure": "a guess, made by putting other elements into another crystal's structure, and relaxing or resizing it with learned potentials"}, "ground_state": {"method": "r²SCAN+U", "program": "dft", "energy_above_hull_meV_per_atom": 79, "magnetic_order": "ferromagnetic", "kind_of_order_is_decided_in_this_method": false}, "notes_on_the_results": {"notes": ["Holes, whose edge lies at Γ: 4.94 mₑ at 3° from a, 18.9 at 15° from c and 56 at 14° from the normal to the ac plane, with a harmonic mean of 11.0. Their density-of-states mass, that of one band with both spins which would hold as many carriers as all their valleys do, is 7.35 mₑ. At the edge's own wavevector, the next band of its spin lies 0.37 eV lower. Among the states within 0.1 eV of the edge, that vertical distance falls to about 0.19 eV. The other spin's edge lies about 0.17 eV lower.", "The remaining notes are on the crystal's structure and ground state.", "The crystal lies 79 meV per atom above another structure of this formula, a measured one (COD 2002316) in space group Pbcn.", "The magnetic order is undecided, since the lowest states are too close to rank with confidence.", "The gap depends on the order: in r²SCAN+U and on the same k-points, another state, with opposed spins and no net moment, has a gap that is 0.07 eV wider."], "on_the_method": {"known_error": "We have no test on magnets or on bands as narrow as its electrons' and holes', whose masses depend strongly on the functional and the U, and whose real carriers often hop as small polarons."}}, "run_times": {"this_property": ["r²SCAN+U single point with band energies, 6 runs (27 atoms, 120 k-points, spin-polarised): from 32 s (bands at 1 k-point) to 96 s (bands at 297 k-points) on 16 vCPUs (AMD EPYC), summing to 7.0 min.", "BoltzTraP2, band interpolation and Boltzmann transport (27 atoms, 14 bands, 611 irreducible k-points): 10 s on 4 vCPUs (AMD EPYC).", "Together these used 1.9 vCPU-hours."]}}